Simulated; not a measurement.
{"material": "Sr(001) on Ti-ended Ti₂AlN(0001) (211 MAX structure)", "family": "metal films on conducting carbides and nitrides", "design": {"metal": "Sr(001)", "substrate": "Ti2AlN(0001):Ti"}, "interface": "Sr(001) on Ti-ended Ti₂AlN(0001) (211 MAX structure)", "metal_structure": "fcc", "model": "A clean film on a clean face, at 0 K. It is strained to a common cell with at least six of its atoms to a layer, and never to a smaller one or a multiple of that, even where the two lattices match, so it usually meets the face at many different sites. The work of adhesion is the work to part them, or twice the metal's surface energy if that is less. The contact angle follows from it by the Young–Dupré equation.", "method": "r²SCAN+rVV10 with PAW at 450 eV, in the DFT code. The learned potential PET-MAD searched for the face's reconstruction and the film's placing, and DFT relaxed the lowest that it found, with the ceramic's lower half held and the film's outer layers rigid. There is no dipole correction. Each material's crystal and surface energy, and an insulator's band edges, were calculated once beforehand, and aren't among this design's timed runs.", "check_against_measurements": {"summary": "The work of adhesion was compared with published wetting, mostly read at second hand (Samsonov 1980, Xiao 1996, Nicholas 1998, Frage 2002, and others). Nearly all is of liquid drops, whose works were divided by 0.78, the median ratio of the liquids' measured tensions to the calculated surface energies. Only six pairs on these crystals were scored, too few for a verdict. Changes between Ag, Cu, Co and Ni on TiN were 0.89 J/m² off, against 1.68 for predicting none. The one change of substrate was 2.7 J/m² off, against a single doubtful angle for Co on ZrN, so the least change is supported only for a change of metal. On TiN and TiC, Ag, Cu, Co and Sn came out 0.5 to 1.2 J/m² too high. Pairs that reacted in the laboratory or were disputed were left out, though some are allowed here, such as Co on TiC. The angle was not scored, and the height is unchecked. Those six are all on the rock salt structure. Two that were found later, Cu on Mo₂C and Ag on Ti₂SnC, were missed by 0.1 and 0.2 J/m². The second was calculated to wet fully, so its value is just twice silver's surface energy. The other structures are unchecked, as are films of Sb, Bi and compounds.", "properties": {"work of adhesion": {"bar": "missed, with an error in a change of 1.30 J/m² where at most 0.45 was allowed, on 4 independent changes where 8 were needed", "least_change_taken_as_resolved": "1.5 J/m²"}}}, "warnings": ["This face's ending names its highest atoms, or an ionic crystal's highest cation, which needn't make up its whole outer plane."], "work_of_adhesion_J_per_m2": 0.84, "work_to_part_J_per_m2": 1.87, "work_to_part_before_sides_relax_J_per_m2": 1.92, "work_to_part_by_PET_MAD_J_per_m2": 1.81, "given_back_as_sides_relax_J_per_m2": {"film": 0.04, "ceramic": 0.02}, "contact_angle_degrees": 0, "metal_surface_energy_J_per_m2": 0.42, "ceramic_surface_energy_mean_of_both_faces_J_per_m2": 2.55, "first_layer_above_highest_ceramic_atom_angstrom": 2.94, "first_layer_to_nearest_ceramic_atom": {"Sr–Al": {"least_angstrom": 7.56, "mean_angstrom": 7.64, "film_atoms": 6, "film_atoms_near_the_least": 6, "near_means_within_angstrom": 0.35}, "Sr–Ti": {"least_angstrom": 3.11, "mean_angstrom": 3.24, "film_atoms": 6, "film_atoms_near_the_least": 6, "near_means_within_angstrom": 0.35}, "Sr–N": {"least_angstrom": 4.19, "mean_angstrom": 4.28, "film_atoms": 6, "film_atoms_near_the_least": 6, "near_means_within_angstrom": 0.35}}, "in_the_top_angstrom_of_a_cell_of_the_bare_face": "1 Ti", "area_angstrom2": 107.0, "film_principal_strains": [0.0266, -0.0556], "angle_as_laid_between_film_shortest_in_plane_bond_and_face_shortest_repeat_degrees": 12.2, "k_mesh": [4, 2, 1], "crystals": ["Ti₂AlN is indexed in P63/mmc, with a = 2.971 Å, c = 13.601 Å, as DFT relaxed it. It started from the Materials Project's entry mp-4978, which PET-MAD relaxed first."], "structure_relaxed_by_PET_MAD": {"cell_angstrom": [[-5.942, 0.0, 0.0], [1.486, -18.01, 0.0], [0.0, 0.0, 34.901]], "elements": ["Al", "Al", "Al", "Al", "Al", "Al", "Al", "Al", "Al", "Al", "Al", "Al", "Al", "Al", "Ti", "Ti", "Ti", "Ti", "Ti", "Ti", "Ti", "Ti", "Ti", "Ti", "Ti", "Ti", "Ti", "Ti", "N", "N", "N", "N", "N", "N", "N", "N", "N", "N", "N", "N", "N", "N", "Ti", "Ti", "Ti", "Ti", "Ti", "Ti", "Ti", "Ti", "Ti", "Ti", "Ti", "Ti", "Ti", "Ti", "Al", "Al", "Al", "Al", "Al", "Al", "Al", "Al", "Al", "Al", "Al", "Al", "Al", "Al", "Ti", "Ti", "Ti", "Ti", "Ti", "Ti", "Ti", "Ti", "Ti", "Ti", "Ti", "Ti", "Ti", "Ti", "N", "N", "N", "N", "N", "N", "N", "N", "N", "N", "N", "N", "N", "N", "Ti", "Ti", "Ti", "Ti", "Ti", "Ti", "Ti", "Ti", "Ti", "Ti", "Ti", "Ti", "Ti", "Ti", "Sr", "Sr", "Sr", "Sr", "Sr", "Sr", "Sr", "Sr", "Sr", "Sr", "Sr", "Sr", "Sr", "Sr", "Sr", "Sr", "Sr", "Sr", "Sr", "Sr", "Sr", "Sr", "Sr", "Sr"], "positions_angstrom": [[-2.971, -13.722, 5.5], [-4.456, -11.149, 5.5], [0.0, -13.722, 5.5], [-1.485, -11.149, 5.5], [-2.971, -8.576, 5.5], [-4.456, -6.004, 5.5], [0.0, -8.576, 5.5], [-1.485, -6.004, 5.5], [-2.971, -3.431, 5.5], [-4.456, -0.858, 5.5], [0.0, -3.431, 5.5], [-1.485, -0.858, 5.5], [-1.485, -16.295, 5.5], [-4.456, -16.295, 5.5], [-1.485, -14.58, 7.725], [-2.971, -12.007, 7.725], [-4.456, -14.58, 7.725], [0.0, -12.007, 7.725], [-1.485, -9.434, 7.725], [-2.971, -6.861, 7.725], [-4.456, -9.434, 7.725], [0.0, -6.861, 7.725], [-1.485, -4.288, 7.725], [-2.971, -1.715, 7.725], [-4.456, -4.288, 7.725], [0.0, -1.715, 7.725], [0.0, -17.153, 7.725], [-2.971, -17.153, 7.725], [-2.971, -15.438, 8.906], [-4.456, -12.865, 8.906], [0.0, -15.438, 8.906], [-1.485, -12.865, 8.906], [-2.971, -10.292, 8.906], [-4.456, -7.719, 8.906], [0.0, -10.292, 8.906], [-1.485, -7.719, 8.906], [-2.971, -5.146, 8.906], [-4.456, -2.573, 8.906], [0.0, -5.146, 8.906], [-1.485, -2.573, 8.906], [-2.971, -0.0, 8.906], [-5.942, -0.0, 8.906], [-2.971, -13.722, 10.068], [-4.456, -11.149, 10.068], [0.0, -13.722, 10.068], [-1.485, -11.149, 10.068], [-2.971, -8.576, 10.068], [-4.456, -6.003, 10.068], [0.0, -8.576, 10.068], [-1.486, -6.003, 10.068], [-2.971, -3.43, 10.068], [-4.456, -0.858, 10.068], [0.0, -3.43, 10.068], [-1.486, -0.858, 10.068], [-1.485, -16.295, 10.068], [-4.456, -16.295, 10.068], [-1.486, -14.579, 12.292], [-2.971, -12.006, 12.299], [-4.451, -14.581, 12.293], [0.002, -12.002, 12.297], [-1.488, -9.431, 12.302], [-2.971, -6.859, 12.307], [-4.453, -9.431, 12.302], [-0.001, -6.859, 12.305], [-1.486, -4.291, 12.304], [-2.969, -1.721, 12.296], [-4.456, -4.292, 12.304], [0.001, -1.724, 12.296], [0.005, -17.152, 12.294], [-2.971, -17.155, 12.293], [-2.971, -13.728, 14.544], [-4.442, -11.155, 14.535], [0.008, -13.735, 14.515], [-1.496, -11.154, 14.537], [-2.97, -8.579, 14.552], [-4.461, -6.01, 14.557], [-0.001, -8.581, 14.544], [-1.485, -6.01, 14.557], [-2.972, -3.438, 14.538], [-4.464, -0.867, 14.536], [0.002, -3.435, 14.551], [-1.472, -0.875, 14.515], [-1.496, -16.299, 14.516], [-4.433, -16.296, 14.527], [-2.965, -15.445, 15.69], [-4.445, -12.877, 15.674], [0.005, -15.44, 15.648], [-1.491, -12.879, 15.666], [-2.97, -10.297, 15.703], [-4.456, -7.733, 15.697], [0.001, -10.303, 15.671], [-1.488, -7.731, 15.7], [-2.974, -5.139, 15.702], [-4.458, -2.575, 15.689], [-0.004, -5.151, 15.702], [-1.482, -2.571, 15.685], [-2.972, -0.002, 15.645], [0.012, -0.011, 15.671], [-1.471, -14.596, 16.851], [-2.969, -12.02, 16.915], [-4.456, -14.597, 16.884], [-0.003, -12.044, 16.786], [-1.485, -9.46, 16.873], [-2.974, -6.851, 16.874], [-4.462, -9.462, 16.861], [-0.003, -6.892, 16.884], [-1.497, -4.278, 16.867], [-2.962, -1.692, 16.82], [-4.466, -4.284, 16.87], [-0.006, -1.717, 16.919], [0.005, -17.155, 16.756], [-2.961, -17.164, 16.908], [-2.696, -14.308, 19.974], [-5.842, -11.38, 19.894], [-2.101, -20.411, 19.935], [-5.41, -17.366, 19.87], [-1.587, -26.393, 19.898], [-4.77, -23.37, 19.924], [-5.618, -14.383, 23.259], [-2.878, -11.374, 23.247], [-5.104, -20.384, 23.242], [-2.396, -17.382, 23.236], [-4.598, -26.389, 23.239], [-1.867, -23.391, 23.245], [-2.633, -14.391, 26.368], [-5.851, -11.389, 26.368], [-2.138, -20.394, 26.368], [-5.356, -17.393, 26.368], [-1.642, -26.398, 26.368], [-4.861, -23.396, 26.368], [-5.604, -14.391, 29.401], [-2.88, -11.389, 29.401], [-5.108, -20.394, 29.401], [-2.385, -17.393, 29.401], [-4.613, -26.398, 29.401], [-1.89, -23.396, 29.401]]}, "structure_relaxed_by_DFT": {"cell_angstrom": [[-5.942, 0.0, 0.0], [1.486, -18.01, 0.0], [0.0, 0.0, 34.901]], "elements": ["Al", "Al", "Al", "Al", "Al", "Al", "Al", "Al", "Al", "Al", "Al", "Al", "Al", "Al", "Ti", "Ti", "Ti", "Ti", "Ti", "Ti", "Ti", "Ti", "Ti", "Ti", "Ti", "Ti", "Ti", "Ti", "N", "N", "N", "N", "N", "N", "N", "N", "N", "N", "N", "N", "N", "N", "Ti", "Ti", "Ti", "Ti", "Ti", "Ti", "Ti", "Ti", "Ti", "Ti", "Ti", "Ti", "Ti", "Ti", "Al", "Al", "Al", "Al", "Al", "Al", "Al", "Al", "Al", "Al", "Al", "Al", "Al", "Al", "Ti", "Ti", "Ti", "Ti", "Ti", "Ti", "Ti", "Ti", "Ti", "Ti", "Ti", "Ti", "Ti", "Ti", "N", "N", "N", "N", "N", "N", "N", "N", "N", "N", "N", "N", "N", "N", "Ti", "Ti", "Ti", "Ti", "Ti", "Ti", "Ti", "Ti", "Ti", "Ti", "Ti", "Ti", "Ti", "Ti", "Sr", "Sr", "Sr", "Sr", "Sr", "Sr", "Sr", "Sr", "Sr", "Sr", "Sr", "Sr", "Sr", "Sr", "Sr", "Sr", "Sr", "Sr", "Sr", "Sr", "Sr", "Sr", "Sr", "Sr"], "positions_angstrom": [[-2.971, -13.722, 5.5], [-4.456, -11.149, 5.5], [0.0, -13.722, 5.5], [-1.485, -11.149, 5.5], [-2.971, -8.576, 5.5], [-4.456, -6.004, 5.5], [0.0, -8.576, 5.5], [-1.485, -6.004, 5.5], [-2.971, -3.431, 5.5], [-4.456, -0.858, 5.5], [0.0, -3.431, 5.5], [-1.485, -0.858, 5.5], [-1.485, -16.295, 5.5], [-4.456, -16.295, 5.5], [-1.485, -14.58, 7.725], [-2.971, -12.007, 7.725], [-4.456, -14.58, 7.725], [0.0, -12.007, 7.725], [-1.485, -9.434, 7.725], [-2.971, -6.861, 7.725], [-4.456, -9.434, 7.725], [0.0, -6.861, 7.725], [-1.485, -4.288, 7.725], [-2.971, -1.715, 7.725], [-4.456, -4.288, 7.725], [0.0, -1.715, 7.725], [0.0, -17.153, 7.725], [-2.971, -17.153, 7.725], [-2.971, -15.438, 8.906], [-4.456, -12.865, 8.906], [0.0, -15.438, 8.906], [-1.485, -12.865, 8.906], [-2.971, -10.292, 8.906], [-4.456, -7.719, 8.906], [0.0, -10.292, 8.906], [-1.485, -7.719, 8.906], [-2.971, -5.146, 8.906], [-4.456, -2.573, 8.906], [0.0, -5.146, 8.906], [-1.485, -2.573, 8.906], [-2.971, -0.0, 8.906], [-5.942, -0.0, 8.906], [-2.971, -13.722, 10.068], [-4.456, -11.149, 10.068], [0.0, -13.722, 10.068], [-1.485, -11.149, 10.068], [-2.971, -8.576, 10.068], [-4.456, -6.003, 10.068], [0.0, -8.576, 10.068], [-1.486, -6.003, 10.068], [-2.971, -3.43, 10.068], [-4.456, -0.858, 10.068], [0.0, -3.43, 10.068], [-1.486, -0.858, 10.068], [-1.485, -16.295, 10.068], [-4.456, -16.295, 10.068], [-1.49, -14.576, 12.294], [-2.971, -12.008, 12.297], [-4.451, -14.578, 12.293], [0.001, -12.001, 12.297], [-1.487, -9.431, 12.299], [-2.97, -6.862, 12.3], [-4.454, -9.431, 12.299], [0.0, -6.86, 12.3], [-1.483, -4.29, 12.299], [-2.973, -1.717, 12.297], [-4.457, -4.29, 12.299], [0.006, -1.719, 12.295], [0.002, -17.153, 12.294], [-2.972, -17.159, 12.294], [-2.975, -13.72, 14.542], [-4.444, -11.152, 14.549], [0.006, -13.728, 14.532], [-1.496, -11.15, 14.549], [-2.967, -8.581, 14.55], [-4.453, -6.007, 14.553], [-0.0, -8.58, 14.551], [-1.487, -6.007, 14.551], [-2.969, -3.441, 14.544], [-4.462, -0.86, 14.551], [0.002, -3.434, 14.555], [-1.476, -0.869, 14.537], [-1.494, -16.3, 14.533], [-4.446, -16.299, 14.541], [-2.972, -15.442, 15.71], [-4.445, -12.872, 15.715], [0.004, -15.432, 15.694], [-1.496, -12.869, 15.7], [-2.969, -10.295, 15.738], [-4.452, -7.724, 15.717], [-0.001, -10.289, 15.7], [-1.487, -7.723, 15.724], [-2.97, -5.145, 15.733], [-4.458, -2.58, 15.707], [-0.001, -5.152, 15.709], [-1.478, -2.576, 15.72], [-2.978, 0.002, 15.699], [0.008, -0.008, 15.711], [-1.484, -14.58, 16.816], [-2.969, -12.017, 16.913], [-4.454, -14.588, 16.863], [-0.002, -12.017, 16.793], [-1.483, -9.438, 16.878], [-2.968, -6.86, 16.855], [-4.46, -9.441, 16.855], [0.001, -6.87, 16.853], [-1.484, -4.282, 16.86], [-2.97, -1.705, 16.805], [-4.463, -4.289, 16.864], [0.006, -1.719, 16.898], [-0.001, -17.15, 16.785], [-2.973, -17.154, 16.902], [-2.684, -14.29, 19.843], [-5.872, -11.317, 19.846], [-2.128, -20.428, 19.846], [-5.354, -17.392, 19.832], [-1.646, -26.347, 19.884], [-4.825, -23.418, 19.873], [-5.611, -14.377, 23.168], [-2.886, -11.371, 23.181], [-5.103, -20.387, 23.17], [-2.394, -17.379, 23.162], [-4.609, -26.392, 23.182], [-1.883, -23.39, 23.183], [-2.631, -14.386, 26.309], [-5.85, -11.385, 26.309], [-2.136, -20.39, 26.309], [-5.355, -17.388, 26.309], [-1.641, -26.393, 26.309], [-4.859, -23.392, 26.309], [-5.602, -14.386, 29.342], [-2.879, -11.385, 29.342], [-5.107, -20.39, 29.342], [-2.384, -17.388, 29.342], [-4.612, -26.393, 29.342], [-1.888, -23.392, 29.342]]}, "work_of_adhesion_is_capped": "The calculated work to part is larger than the metal's own work of cohesion, so the work of adhesion is the latter. The work to part is the interface's, and a margin of under about 0.1 J/m² doesn't settle which would break first.", "run_times": ["search of a film's placings with PET-MAD (136 atoms): 74 s on 16 vCPUs (AMD EPYC).", "r²SCAN+rVV10 relaxation of a slab, 5 runs (24 to 136 atoms): 30 to 222 s each on 16 vCPUs (AMD EPYC)."]}